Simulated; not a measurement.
{"formula": "AgCu2PS4", "space_group": "Pmn2_1", "property": "point defect", "of": {"defect": "Ag on Cu's site"}, "method": {"name": "r²SCAN supercell at one k-point, searched from several starting structures in PBEsol, corrected for its size, and set against HSE06's band edges", "program": "VASP 6.6.1, with our DFT code for the band edges and the permittivity, and pydefect 0.10.1 for the correction", "known_error": "This sort of defect wasn't checked systematically, but donors' levels deeper than 0.1 eV were 0.4 eV from measured ones on average, and anion vacancies' 0.6 eV; formation energies were 0.5 eV off for Schottky and Frenkel pairs, nearly all in halides, and a like calculation of neutral oxygen vacancies was 0.8 eV off."}, "notes": ["Charges from +2 to −2 were calculated, in a supercell of 64 atoms whose images lie 11.6 Å apart. There, at one mean-value k-point, away from Γ, VASP relaxed 14 defect structures with PBEsol, and then, with r²SCAN, the best at each charge that the defect held. A relaxation stops, often at its first step in the second functional, once it is predicted to gain under 4 meV more in the first or 8 meV in the second, and that gain is counted. One that runs out of steps may have up to 50 meV left. The size correction (after Kumagai and Oba) uses a static permittivity of 9.3 to 9.8 by axis.", "Where Ag has a partly filled d or f shell, its levels are less sure, since r²SCAN misplaces such a shell.", "An electron that might trap itself beside it wasn't sought. Only the nearest neighbours are listed, so longer bonds may be left out. HSE06 often makes so wide a gap too narrow, by a few tenths of an eV or, in the widest, by over 2 eV, so levels may lie further from one edge or both than is given, and one just inside the true gap may be missed. The edges' error also passes into the formation energies of charged states, and of those with a shallow or localised carrier.", "The remaining notes are on the crystal's structure and ground state.", "r²SCAN puts Cu's and Ag's filled d levels too high, so such a compound's gap is typically 0.6 to 1.1 eV too narrow, and can close."], "caution": "Some of these results are doubtful; see the notes after them.", "values": {"host_band_gap_eV": 2.42, "stable_charges": [0], "further_charges_may_be_stable": true, "transition_levels": [], "formation_energy_with_fermi_level_at_valence_band_top_eV": {"0": 0.16}, "formation_energy_with_fermi_level_in_mid_gap_eV": 0.16, "growth_for_these_energies": {"favours_the_defect": "most", "chemical_potentials_from_elements_at_0_K_eV": {"Ag": -0.28, "Cu": -0.57}, "in_equilibrium_with": ["solid Ag₃PS₄ from the Materials Project"]}, "opposite_growth": {"chemical_potentials_from_elements_at_0_K_eV": {"Ag": 0.0, "Cu": -0.27}, "in_equilibrium_with": ["solid Cu₃PS₄ from the Materials Project"], "adds_to_formation_energy_eV": 0.02}}, "structure": {"cell": {"a": 7.634, "b": 6.267, "c": 6.176}, "sites": [["Ag", "2a", 0, 0.1481, 0], ["Cu", "4b", 0.2486, 0.3189, 0.501], ["P", "2a", 0, 0.813, 0.5087], ["S", "2a", 0, 0.1344, 0.5936], ["S", "2a", 0, 0.7789, 0.1741], ["S", "4b", 0.2204, 0.6624, 0.6334]], "relaxed_in": "r²SCAN", "starting_structure": "a calculated one from the Materials Project"}, "ground_state": {"method": "r²SCAN", "program": "our DFT code", "energy_above_hull_meV_per_atom": 0, "magnetic_order": "none"}, "notes_on_the_results": {"notes": ["Aligned by the mean electrostatic potential, HSE06's valence-band top lies 0.68 eV below r²SCAN's, and its conduction-band bottom 0.20 eV above r²SCAN's, whose gap is 1.53 eV with the supercell's settings. Unless it is said below, a deep level stays put while those edges move, so its depth changes by that edge's shift.", "At a charge of 0, it has 4 S at 2.47 to 2.55 Å, where Cu had 4 S at 2.28 to 2.31 Å. At a charge of −2, it has 4 S at 2.48 to 2.56 Å, where Cu had 4 S at 2.28 to 2.31 Å.", "These further numbers aren't settled. With a calculated band mass of 0.77 free-electron masses, a hydrogen-like model would bind the hole at a charge of −1 by roughly 0.45 eV, though it doesn't hold for so tight an orbit.", "At a charge of −2, but for the move of the conduction-band bottom to HSE06's, electrons are bound hardly more deeply than in the perfect crystal, if at all, and may lie on the host. So that charge isn't counted. Whether a charge more negative than 0 is stable isn't known, since that turns on an energy that this method can't give.", "These numbers aren't settled, and are only for information. With the Fermi level at the valence-band top, the formation energy came out at 4.67 eV at a charge of −2. Counted from the valence-band top, the runs put the level (0/−2) at 2.25 eV."]}, "run_times": {"this_property": ["Our DFT code, r²SCAN single point (16 atoms, 36 k-points): 14 s on 4 vCPUs (AMD EPYC).", "Our DFT code, HSE06 single point with band energies (16 atoms, 36 k-points, bands at 4 k-points): 96 s on 16 vCPUs (AMD EPYC).", "Our DFT code, r²SCAN single point with band energies (16 atoms, 64 k-points, bands at 4 k-points): 18 s on 4 vCPUs (AMD EPYC).", "Our DFT code, r²SCAN DFPT Γ-point phonons, permittivity and Born charges with their ground state (16 atoms, 54 k-points, 54-point k-mesh for the density and further k-points of its own for the field's response): 81 s on 16 vCPUs (AMD EPYC).", "pydefect, finite-size charge corrections, 14 runs: 2 to 3 s each on 4 vCPUs (Intel Xeon), summing to 29 s.", "Its runs, timed or not, include those on the perfect crystal, and any on an element, but not those behind its hull of competing phases."]}}